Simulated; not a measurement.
{"formula": "Zr3Co3Si", "space_group": "C2/m", "property": "magnetic ground state among collinear orders", "method": {"name": "r²SCAN", "program": "dft", "known_error": "On metals of V to Ni other than oxides and halides in our tests, it told rightly whether a magnet has a net moment or is an antiferromagnet in 82 of 96, made strong magnets' net moments 14% too large on average, and gave moments to 13 of 22 that have no magnetic order. Its competing phases and elements may have used any of our builds. Put on one zero, their energies agreed within 0.13 meV per atom in nine of ten, but about one magnetic run in fifty ended in another state."}, "notes": ["The moments are spins alone, and a site's is that within a sphere whose radius is about 0.4 of its atom's shortest bond.", "A label such as Zr1 counts that element's sites, in the structure's order.", "r²SCAN puts the magnetic metals Cr, Fe and Co too low in energy beside many of their compounds, so one that has been made can seem unstable, most of all where that element is among its competing phases.", "Plain r²SCAN's moments in the antiferromagnetic metals that we tested were about right where the measured ones are large, but 1 to 2 μB too high where those are about 2 μB or less. Plain r²SCAN also gives moments, small or large, to many metals that have no magnetic order."], "caution": "Some of these results are doubtful; see the notes after them.", "structure": {"cell": {"a": 9.945, "b": 3.296, "c": 14.219, "beta": 106.88}, "sites": [["Zr", "4i", -0.0065, 0, 0.3779], ["Zr", "4i", 0.108, 0, 0.9254], ["Zr", "4i", 0.232, 0, 0.2187], ["Co", "4i", 0.3415, 0, 0.4724], ["Co", "4i", 0.3848, 0, 0.9257], ["Co", "4i", 0.4909, 0, 0.7695], ["Si", "4i", 0.2867, 0, 0.6277]], "relaxed_in": "r²SCAN", "starting_structure": "a calculated one from the Alexandria database"}, "values": {"magnetic_order": "antiferromagnetic", "kind_of_order_is_decided_in_this_method": true, "net_moment_μB_per_formula_unit": 0.0, "site_moments_μB": {"Zr1": [0.04, -0.04], "Zr2": [0.14, -0.14], "Zr3": [0.08, -0.08], "Co1": [1.35, -1.35], "Co2": [0.91, -0.91], "Co3": [1.17, -1.17]}, "list_of_orders": [{"order": "spins opposed in all of the Co2–Co2 pairs at 2.59 Å, none of the Co1–Co1 pairs at 2.69 Å, all of the Co2–Co3 pairs at 2.69 Å and none of the Co1–Co1 pairs at 3.07 Å", "energy_meV_per_magnetic_atom": -1.6}, {"order": "the ground state's order (spins opposed in none of the Co2–Co2 pairs at 2.59 Å, all of the Co1–Co1 pairs at 2.69 Å, none of the Co2–Co3 pairs at 2.69 Å and none of the Co1–Co1 pairs at 3.07 Å)", "energy_meV_per_magnetic_atom": -0.9}, {"order": "spins opposed in all of the Co2–Co2 pairs at 2.59 Å, all of the Co1–Co1 pairs at 2.69 Å, none of the Co2–Co3 pairs at 2.69 Å and none of the Co1–Co1 pairs at 3.07 Å", "energy_meV_per_magnetic_atom": -0.2}, {"order": "spins opposed in none of the Co2–Co2 pairs at 2.59 Å, none of the Co1–Co1 pairs at 2.69 Å, all of the Co2–Co3 pairs at 2.69 Å and none of the Co1–Co1 pairs at 3.07 Å", "energy_meV_per_magnetic_atom": 0}]}, "ground_state": {"method": "r²SCAN", "program": "dft", "energy_above_hull_meV_per_atom": 125}, "notes_on_the_results": {"notes": ["By their coarse meshes of k-points, the list's energies can be several meV off.", "Spins are parallel out to 2.63 Å, and opposed in all of the Co1–Co1 pairs at 2.73 Å and in none at 3.02 Å.", "This is the lowest state found from 53 collinear starts. The list's distances and energies, per Co, are from rougher runs with fewer k-points, on the structure relaxed from parallel spins. With the two compared states relaxed and with the full k-points, this state lies 4.5 meV per Co below the state that parallel spins led to. The order that is lowest in the list ends 2.7 meV per Co above this one. Some spins of a parallel start turned over by themselves, so there is no relaxed parallel state to compare with. The list leaves out further states, from +1.8 up."]}}